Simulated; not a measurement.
{"subject": "A step of wet etching: the Si–N bond of Si(NHSiH₃)₂(OH)–NHSiH₃, attacked in water by HF₂⁻, with 3 further water molecules", "context": "The cluster is a free molecule that stands for one site of silicon nitride, with no lattice to hold it. The etchant is met in buffered and dilute HF. Clusters and etchants are crossed systematically, so this needn't be a workable etch, and one step's rate isn't a film's etch rate.", "cluster_smiles": "O[Si:1](N[SiH3])(N[SiH3])[NH:2][SiH3]", "etchant_smiles": "[F-:3].F", "numbered_atoms": "1 is the centre, 2 leaves it, and 3 or an atom like it attacks. Protons on N, O, S and halogens are free to move, so the names are of the starting forms.", "total_charge": -1, "method": {"search": "A learned potential (OrbMol-v2), with a correction for the solvent that we fitted to DFT, searched at random for the complexes, intermediates and saddles, with protons passing directly or by way of the other molecules. It kept only paths on which the named etchant breaks the named bond, though a water may bind the centre too, and which leave the cluster's other bonds whole. So an attack by another of the molecules, on another bond or on a capping group may be faster. Most of that search ran on a quicker network that we taught to copy the potential, which then refined the lowest. All structures are closed shells, so no path by way of radicals, or of the solid's own electrons and holes, was searched.", "structures_and_vibrations": "B3LYP-D4 in PySCF, in a C-PCM continuum of water with SMD's radii (but at least 2 Å for metals), then converged the lowest candidates, followed each saddle downhill to both its ends by relaxations in short steps, and gave the vibrations, by differences of its forces. Its basis is def2-SVP on H to F, and def2-TZVP on heavier atoms without the main groups' f functions, with diffuse functions on N, chalcogens and halogens. Every structure, vibration and energy here is from DFT or beyond. ", "energies": "Final energies are single points by PySCF, in the def2-TZVPD basis with density fitting, in SMD's continuum of water at 25 °C, with SMD18's radii for Br and I and at least 2 Å for each metal. Elements past Kr have def2's scalar-relativistic core potentials, and there is no other relativity, no spin–orbit coupling and no counterpoise correction. The second continuum is C-PCM, with 1.2 times the van der Waals radii (1.32 Å for H, and at least 2.4 Å for metals) and no surface tensions. The values in a vacuum are on the same structures. There most ions with two or more negative charges don't bind their last electrons, which only the basis holds in. CCSD(T) is a composite estimate of its basis limit in a vacuum, with ωB97M-V's solvation energy added: Hartree–Fock in quadruple zeta, MP2's correlation extrapolated from triple and quadruple zeta (both by PySCF), and Psi4's DLPNO-CCSD(T) less its local MP2 in triple zeta, with its normal cut-offs, but for a tight one on pairs and looser ones on triples. The bases are jun-cc-pV(n+d)Z for H, B to F and Al to Cl, cc-pwCVnZ for the d block, and aug-cc-pwCVnZ less its highest diffuse shell for the heavier p block, with core potentials from Cu on. The d block's outer cores and the heavier p block's d shells are correlated, and other cores are frozen. On 14 small reactions of ours, the local approximation was 0.014 eV (0.6% of their mean size) from canonical CCSD(T) on average, and at most 0.04 eV (3%), and bound every complex a little too weakly.", "charges_and_bond_orders": "Charges, Wiberg's bond orders (both in intrinsic atomic orbitals) and frontier levels are ωB97M-V's in SMD. Atoms are numbered by their lines in that point's own structure, and angles are in degrees.", "free_energies": "A free energy adds to each method's energy the zero-point and thermal terms of a rigid rotor and harmonic oscillator, with Grimme's free-rotor entropy for soft modes, at 1 mol/L. Each state is the lowest arrangement that was found for it, with no symmetry number or entropy of conformers, so values are for one bond. Changes of conformer and of hydrogen bonds, the moves of protons away from an intermediate's centre or within the reactants' and products' complexes, and a metal's uptake of water are all taken to be fast.", "barriers_and_rates": "The barrier is the largest rise in free energy along the path, from the separate reactants, their complex, or any intermediate that is reached before that rise's top. B3LYP-D4, with estimated thermal terms, judges which minima off the path are so reached. But where such a minimum seemed deep enough to raise the barrier, and its way in lay within about 30 kJ/mol of that top, ωB97M-V at 25 °C settles it for all methods. Every method's barrier is along the path that is lowest by ωB97M-V, which needn't be its own lowest. Rates are Eyring's, with no tunnelling or recrossing. The continuum is that of pure water at 25 °C at every temperature, which is a rough stand-in for a hot or concentrated bath, and its own entropy is counted in the energy. Bringing molecules together costs a gas's entropy here, so a barrier from the separate reactants probably grows too fast with temperature, by roughly 15 kJ/mol in 100 K, and these rates give no reliable activation energy."}, "known_errors": "These calculations missed their check against measurements, in every method. On 31 measured rates of molecules in water, ωB97M-V's barriers are 13 kJ/mol (17%) off on average, which is over a hundredfold in rate. It orders 49 of 53 clearly different pairs of molecules' rates rightly, but its differences are about as far off as the measured ones are large. Against 19 etch rates of Si, Ge and their compounds, each taken as one site's barrier, it's 27 kJ/mol (30%) off, and orders only 16 of 21 clear pairs rightly, so it doesn't predict selectivities. Its 22 activation energies are 30 kJ/mol (51%) too low on average. No molecule tested an oxidation, fluoride's attack on Si, or any bond of Si or Ge but Si–O, and nothing tested HfO₂, ZrO₂, a low-k film or any III–V compound but AlN. For Si–N bonds, ωB97M-V's barriers are 38 kJ/mol (40%) too low on average against six etch rates of silicon nitride, and they wrongly make it faster than silica in dilute HF. In our own tests, three new searches in place of the one, with an earlier and less thorough way of following them up, moved 102 barriers by 4 kJ/mol (6%) on average, 13 of them by over 10, and by at most 26. Converging and vibrating the structures again in a triple-zeta basis on every atom moved 21 smaller cases' barriers by 1.2 kJ/mol (1.4%) on average, and by at most 4. The forces leave out the grid's response. Adding it, on a finer grid, moved 34 structures' free energies by 0.3 kJ/mol on average (0.4% of a typical barrier), and by at most 3.", "separate_reactants": {"about": "The zero of every level is the cluster alone at 1 mol/L, and the etchant together with its waters at 1 mol/L, each in the continuum. The etchant's waters are arranged as in a further search, for forms with fewer hydrogen bonds, whose softer vibrations lower the free energy. ", "cluster": {"centre": "Si2", "centre's_charge": 1.81, "centre's_neighbours": [{"atoms": "Si2–N7", "group": "NH(Si), which leaves", "length_ang": 1.717, "bond_order": 0.75, "charge": -1.2, "hydrogen_bonds_accepted": 0}, {"atoms": "Si2–O1", "group": "OH", "length_ang": 1.654, "bond_order": 0.74, "charge": -0.91, "hydrogen_bonds_accepted": 0, "angle_from_the_leaving_atom": 113}, {"atoms": "Si2–N3", "group": "NH(Si)", "length_ang": 1.715, "bond_order": 0.76, "charge": -1.2, "hydrogen_bonds_accepted": 0, "angle_from_the_leaving_atom": 108}, {"atoms": "Si2–N5", "group": "NH(Si)", "length_ang": 1.712, "bond_order": 0.77, "charge": -1.2, "hydrogen_bonds_accepted": 0, "angle_from_the_leaving_atom": 109}], "highest_filled_eV": -9.811, "lowest_empty_eV": 0.802}, "etchant_with_its_waters": {"molecules": "HF₂⁻ + 3 H₂O", "highest_filled_eV": -11.33, "imaginary_modes_counted_as_real_per_cm": ["52i"]}}, "mechanism": "associative: the centre takes a new group, and the bond breaks afterwards", "lowest_path_found": [{"point": "the reactants' complex", "molecules": "Si₄H₁₃N₃O + HF₂⁻ + 3 H₂O", "free_energy_at_25_C_kJ_per_mol": {"ωB97M-V": 28.8, "PBE0-D3(BJ)": 25.2, "r²SCAN-D4": 20.2, "LC-ωPBE-D3(BJ)": 34.5, "CCSD(T)": 32.0, "ωB97M-V in C-PCM": 24.8}, "energy_without_thermal_terms_by_ωB97M-V_kJ_per_mol": -46.9, "centre": "Si2", "centre's_charge": 1.78, "centre's_neighbours": [{"atoms": "Si2–N7", "group": "NH(Si), which leaves", "length_ang": 1.734, "bond_order": 0.74, "charge": -1.18, "hydrogen_bonds_accepted": 1}, {"atoms": "Si2–O1", "group": "OH", "length_ang": 1.64, "bond_order": 0.77, "charge": -0.92, "hydrogen_bonds_accepted": 0, "angle_from_the_leaving_atom": 110}, {"atoms": "Si2–N3", "group": "NH(Si)", "length_ang": 1.717, "bond_order": 0.76, "charge": -1.19, "hydrogen_bonds_accepted": 0, "angle_from_the_leaving_atom": 115}, {"atoms": "Si2–N5", "group": "NH(Si)", "length_ang": 1.713, "bond_order": 0.77, "charge": -1.2, "hydrogen_bonds_accepted": 0, "angle_from_the_leaving_atom": 105}]}, {"point": "saddle 1", "what": "Between the two ends of its descents, Si2–F9 forms.", "unstable_mode_per_cm": "122i", "that_mode_mostly_changes": ["Si2–F9"], "free_energy_at_25_C_kJ_per_mol": {"ωB97M-V": 63.6, "PBE0-D3(BJ)": 65.8, "r²SCAN-D4": 53.6, "LC-ωPBE-D3(BJ)": 71.1, "CCSD(T)": 73.3, "ωB97M-V in C-PCM": 64.8}, "energy_without_thermal_terms_by_ωB97M-V_kJ_per_mol": -22.1, "centre": "Si2", "centre's_charge": 1.76, "centre's_neighbours": [{"atoms": "Si2–N7", "group": "NH(Si), which leaves", "length_ang": 1.726, "bond_order": 0.76, "charge": -1.18, "hydrogen_bonds_accepted": 0}, {"atoms": "Si2–O1", "group": "OH", "length_ang": 1.671, "bond_order": 0.71, "charge": -0.9, "hydrogen_bonds_accepted": 0, "angle_from_the_leaving_atom": 119}, {"atoms": "Si2–N3", "group": "NH(Si)", "length_ang": 1.749, "bond_order": 0.72, "charge": -1.16, "hydrogen_bonds_accepted": 1, "angle_from_the_leaving_atom": 118}, {"atoms": "Si2–N5", "group": "NH(Si)", "length_ang": 1.768, "bond_order": 0.65, "charge": -1.19, "hydrogen_bonds_accepted": 0, "angle_from_the_leaving_atom": 100}, {"atoms": "Si2–F9", "group": "F", "length_ang": 2.177, "bond_order": 0.22, "charge": -0.66, "hydrogen_bonds_accepted": 2, "angle_from_the_leaving_atom": 82}]}, {"point": "intermediate 1", "what": "an adduct", "molecules": "Si₄H₁₃N₃OF⁻ + HF + 3 H₂O", "free_energy_at_25_C_kJ_per_mol": {"ωB97M-V": 34.7, "PBE0-D3(BJ)": 39.7, "r²SCAN-D4": 26.1, "LC-ωPBE-D3(BJ)": 42.7, "CCSD(T)": 40.6, "ωB97M-V in C-PCM": 31.5}, "energy_without_thermal_terms_by_ωB97M-V_kJ_per_mol": -46.6, "centre": "Si2", "centre's_charge": 1.76, "centre's_neighbours": [{"atoms": "Si2–N7", "group": "NH(Si), which leaves", "length_ang": 1.742, "bond_order": 0.74, "charge": -1.17, "hydrogen_bonds_accepted": 0}, {"atoms": "Si2–O1", "group": "OH", "length_ang": 1.812, "bond_order": 0.5, "charge": -0.81, "hydrogen_bonds_accepted": 2, "angle_from_the_leaving_atom": 91}, {"atoms": "Si2–N3", "group": "NH(Si)", "length_ang": 1.769, "bond_order": 0.69, "charge": -1.16, "hydrogen_bonds_accepted": 1, "angle_from_the_leaving_atom": 120}, {"atoms": "Si2–N5", "group": "NH(Si)", "length_ang": 1.745, "bond_order": 0.74, "charge": -1.18, "hydrogen_bonds_accepted": 0, "angle_from_the_leaving_atom": 122}, {"atoms": "Si2–F9", "group": "F", "length_ang": 1.783, "bond_order": 0.4, "charge": -0.62, "hydrogen_bonds_accepted": 0, "angle_from_the_leaving_atom": 88}]}, {"point": "saddle 2", "what": "Between the two ends of its descents, H30 moves from F9 to O12 and H31 moves from O12 to N5.", "unstable_mode_per_cm": "1029i", "that_mode_mostly_changes": ["N5–H31", "O12–H31"], "free_energy_at_25_C_kJ_per_mol": {"ωB97M-V": 56.3, "PBE0-D3(BJ)": 54.0, "r²SCAN-D4": 37.7, "LC-ωPBE-D3(BJ)": 58.7, "CCSD(T)": 66.7, "ωB97M-V in C-PCM": 59.6}, "energy_without_thermal_terms_by_ωB97M-V_kJ_per_mol": -19.4, "centre": "Si2", "centre's_charge": 1.77, "centre's_neighbours": [{"atoms": "Si2–N7", "group": "NH(Si), which leaves", "length_ang": 1.74, "bond_order": 0.76, "charge": -1.17, "hydrogen_bonds_accepted": 0}, {"atoms": "Si2–O1", "group": "OH", "length_ang": 1.772, "bond_order": 0.55, "charge": -0.86, "hydrogen_bonds_accepted": 2, "angle_from_the_leaving_atom": 95}, {"atoms": "Si2–N3", "group": "NH(Si)", "length_ang": 1.735, "bond_order": 0.76, "charge": -1.17, "hydrogen_bonds_accepted": 0, "angle_from_the_leaving_atom": 124}, {"atoms": "Si2–N5", "group": "NH(Si)", "length_ang": 1.825, "bond_order": 0.59, "charge": -1.07, "hydrogen_bonds_accepted": 1, "angle_from_the_leaving_atom": 118}, {"atoms": "Si2–F10", "group": "F", "length_ang": 1.783, "bond_order": 0.4, "charge": -0.62, "hydrogen_bonds_accepted": 0, "angle_from_the_leaving_atom": 88}], "other_changing_bonds": [{"atoms": "N5–H31", "length_ang": 1.337, "bond_order": 0.38}, {"atoms": "F9–H30", "length_ang": 1.244, "bond_order": 0.32}, {"atoms": "O12–H30", "length_ang": 1.12, "bond_order": 0.52}, {"atoms": "O12–H31", "length_ang": 1.186, "bond_order": 0.45}]}, {"point": "intermediate 2", "what": "an adduct", "molecules": "Si₄H₁₄N₃OF + F⁻ + 3 H₂O", "free_energy_at_25_C_kJ_per_mol": {"ωB97M-V": 7.3, "PBE0-D3(BJ)": 15.6, "r²SCAN-D4": 0.9, "LC-ωPBE-D3(BJ)": 15.7, "CCSD(T)": 12.2, "ωB97M-V in C-PCM": 14.0}, "energy_without_thermal_terms_by_ωB97M-V_kJ_per_mol": -82.3, "note": "It's the same molecule as intermediate 3, but for its conformer and any protons away from the centre, with a like group named as the one that leaves. So no saddle need be crossed between them.", "centre": "Si2", "centre's_charge": 1.79, "centre's_neighbours": [{"atoms": "Si2–N7", "group": "NH(Si), which leaves", "length_ang": 1.729, "bond_order": 0.76, "charge": -1.19, "hydrogen_bonds_accepted": 0}, {"atoms": "Si2–O1", "group": "OH", "length_ang": 1.693, "bond_order": 0.66, "charge": -0.88, "hydrogen_bonds_accepted": 1, "angle_from_the_leaving_atom": 119}, {"atoms": "Si2–N3", "group": "NH₂(Si)", "length_ang": 2.0, "bond_order": 0.42, "charge": -0.94, "hydrogen_bonds_accepted": 0, "angle_from_the_leaving_atom": 91}, {"atoms": "Si2–N5", "group": "NH(Si)", "length_ang": 1.735, "bond_order": 0.75, "charge": -1.18, "hydrogen_bonds_accepted": 0, "angle_from_the_leaving_atom": 122}, {"atoms": "Si2–F9", "group": "F", "length_ang": 1.736, "bond_order": 0.46, "charge": -0.62, "hydrogen_bonds_accepted": 0, "angle_from_the_leaving_atom": 91}]}, {"point": "intermediate 3", "what": "an adduct", "molecules": "Si₄H₁₄N₃OF + F⁻ + 3 H₂O", "free_energy_at_25_C_kJ_per_mol": {"ωB97M-V": 4.7, "PBE0-D3(BJ)": 12.9, "r²SCAN-D4": -1.8, "LC-ωPBE-D3(BJ)": 13.0, "CCSD(T)": 9.6, "ωB97M-V in C-PCM": 11.4}, "energy_without_thermal_terms_by_ωB97M-V_kJ_per_mol": -82.4, "note": "It's the same molecule as intermediate 2, but for its conformer and any protons away from the centre, with a like group named as the one that leaves. So no saddle need be crossed between them.", "centre": "Si2", "centre's_charge": 1.79, "centre's_neighbours": [{"atoms": "Si2–N7", "group": "NH₂(Si), which leaves", "length_ang": 1.998, "bond_order": 0.42, "charge": -0.94, "hydrogen_bonds_accepted": 0}, {"atoms": "Si2–O1", "group": "OH", "length_ang": 1.693, "bond_order": 0.66, "charge": -0.88, "hydrogen_bonds_accepted": 1, "angle_from_the_leaving_atom": 85}, {"atoms": "Si2–N3", "group": "NH(Si)", "length_ang": 1.735, "bond_order": 0.75, "charge": -1.18, "hydrogen_bonds_accepted": 0, "angle_from_the_leaving_atom": 91}, {"atoms": "Si2–N5", "group": "NH(Si)", "length_ang": 1.729, "bond_order": 0.76, "charge": -1.18, "hydrogen_bonds_accepted": 0, "angle_from_the_leaving_atom": 91}, {"atoms": "Si2–F10", "group": "F", "length_ang": 1.736, "bond_order": 0.46, "charge": -0.62, "hydrogen_bonds_accepted": 0, "angle_from_the_leaving_atom": 176}]}, {"point": "saddle 3", "what": "Between the two ends of its descents, Si2–N7 breaks.", "unstable_mode_per_cm": "110i", "that_mode_mostly_changes": ["Si2–N7"], "free_energy_at_25_C_kJ_per_mol": {"ωB97M-V": 12.7, "PBE0-D3(BJ)": 21.9, "r²SCAN-D4": 5.4, "LC-ωPBE-D3(BJ)": 26.5, "CCSD(T)": 19.9, "ωB97M-V in C-PCM": 16.3}, "energy_without_thermal_terms_by_ωB97M-V_kJ_per_mol": -67.2, "centre": "Si2", "centre's_charge": 1.84, "centre's_neighbours": [{"atoms": "Si2–N7", "group": "NH₂(Si), which leaves", "length_ang": 2.543, "bond_order": 0.17, "charge": -0.99, "hydrogen_bonds_accepted": 0}, {"atoms": "Si2–O1", "group": "OH", "length_ang": 1.64, "bond_order": 0.76, "charge": -0.93, "hydrogen_bonds_accepted": 0, "angle_from_the_leaving_atom": 83}, {"atoms": "Si2–N3", "group": "NH(Si)", "length_ang": 1.716, "bond_order": 0.78, "charge": -1.18, "hydrogen_bonds_accepted": 0, "angle_from_the_leaving_atom": 83}, {"atoms": "Si2–N5", "group": "NH(Si)", "length_ang": 1.715, "bond_order": 0.78, "charge": -1.19, "hydrogen_bonds_accepted": 0, "angle_from_the_leaving_atom": 83}, {"atoms": "Si2–F10", "group": "F", "length_ang": 1.676, "bond_order": 0.52, "charge": -0.61, "hydrogen_bonds_accepted": 0, "angle_from_the_leaving_atom": 177}]}, {"point": "the products' complex", "molecules": "Si₃H₉N₂OF₂⁻ + SiH₅N + 3 H₂O", "free_energy_at_25_C_kJ_per_mol": {"ωB97M-V": -29.2, "PBE0-D3(BJ)": -18.4, "r²SCAN-D4": -34.2, "LC-ωPBE-D3(BJ)": -15.7, "CCSD(T)": -25.0, "ωB97M-V in C-PCM": -24.1}, "energy_without_thermal_terms_by_ωB97M-V_kJ_per_mol": -119.0, "centre": "Si2", "centre's_charge": 1.85, "centre's_neighbours": [{"atoms": "Si2–N7", "group": "NH₂(Si), which leaves", "length_ang": 3.835, "bond_order": 0, "charge": -1.0, "hydrogen_bonds_accepted": 1}, {"atoms": "Si2–O1", "group": "OH", "length_ang": 1.696, "bond_order": 0.66, "charge": -0.88, "hydrogen_bonds_accepted": 1}, {"atoms": "Si2–N3", "group": "NH(Si)", "length_ang": 1.738, "bond_order": 0.73, "charge": -1.18, "hydrogen_bonds_accepted": 0}, {"atoms": "Si2–N5", "group": "NH(Si)", "length_ang": 1.742, "bond_order": 0.72, "charge": -1.18, "hydrogen_bonds_accepted": 1}, {"atoms": "Si2–F9", "group": "F", "length_ang": 1.741, "bond_order": 0.46, "charge": -0.65, "hydrogen_bonds_accepted": 0}, {"atoms": "Si2–F10", "group": "F", "length_ang": 1.751, "bond_order": 0.43, "charge": -0.62, "hydrogen_bonds_accepted": 1}]}], "barrier": {"at_25_C_kJ_per_mol": {"ωB97M-V": 63.6, "PBE0-D3(BJ)": 65.8, "r²SCAN-D4": 53.6, "LC-ωPBE-D3(BJ)": 71.1, "CCSD(T)": 73.3, "ωB97M-V in C-PCM": 64.8}, "range_over_the_methods_kJ_per_mol": 19.7, "that_range_as_percent_of_ωB97M-V's_barrier": 31, "by_ωB97M-V_it_runs": "from the separate reactants to saddle 1", "its_parts_by_ωB97M-V_kJ_per_mol": {"energy_in_a_vacuum": -97.3, "the_continuum": 75.2, "zero_point_energy": 17.3, "thermal_enthalpy": -8.7, "minus_T_times_entropy": 77.1}, "the_same_rise_by_the_structures'_B3LYP-D4_kJ_per_mol": 75.7}, "rates": [{"celsius": 25, "barrier_by_ωB97M-V_kJ_per_mol": 63.6, "log10_of_the_rate_per_second_with_1_mol_per_L_of_etchant": {"ωB97M-V": 1.7, "PBE0-D3(BJ)": 1.3, "r²SCAN-D4": 3.4, "LC-ωPBE-D3(BJ)": 0.3, "CCSD(T)": -0.1, "ωB97M-V in C-PCM": 1.4}, "log10_of_the_dilute_rate_constant_from_the_separate_reactants_by_ωB97M-V_L_per_mol_s": 1.7}, {"celsius": 80, "barrier_by_ωB97M-V_kJ_per_mol": 77.0, "log10_of_the_rate_per_second_with_1_mol_per_L_of_etchant": {"ωB97M-V": 1.5, "PBE0-D3(BJ)": 1.2, "r²SCAN-D4": 3.0, "LC-ωPBE-D3(BJ)": 0.4, "CCSD(T)": 0.0, "ωB97M-V in C-PCM": 1.3}}], "another_path": {"mechanism": "associative: the centre takes a new group, and the bond breaks afterwards", "points": ["the reactants' complex", {"point": "saddle 4", "what": "Between the two ends of its descents, Si2–F9 forms.", "unstable_mode_per_cm": "144i", "that_mode_mostly_changes": ["Si2–F9"], "free_energy_at_25_C_kJ_per_mol": {"ωB97M-V": 74.0, "PBE0-D3(BJ)": 76.1, "r²SCAN-D4": 66.2, "LC-ωPBE-D3(BJ)": 78.4, "CCSD(T)": 85.6, "ωB97M-V in C-PCM": 79.5}, "energy_without_thermal_terms_by_ωB97M-V_kJ_per_mol": -13.0, "centre": "Si2", "centre's_charge": 1.79, "centre's_neighbours": [{"atoms": "Si2–N7", "group": "NH₂(Si), which leaves", "length_ang": 1.831, "bond_order": 0.56, "charge": -0.98, "hydrogen_bonds_accepted": 0}, {"atoms": "Si2–O1", "group": "OH", "length_ang": 1.647, "bond_order": 0.76, "charge": -0.9, "hydrogen_bonds_accepted": 0, "angle_from_the_leaving_atom": 111}, {"atoms": "Si2–N3", "group": "NH(Si)", "length_ang": 1.726, "bond_order": 0.73, "charge": -1.2, "hydrogen_bonds_accepted": 0, "angle_from_the_leaving_atom": 101}, {"atoms": "Si2–N5", "group": "NH(Si)", "length_ang": 1.7, "bond_order": 0.82, "charge": -1.17, "hydrogen_bonds_accepted": 0, "angle_from_the_leaving_atom": 113}, {"atoms": "Si2–F9", "group": "F", "length_ang": 2.366, "bond_order": 0.16, "charge": -0.74, "hydrogen_bonds_accepted": 1, "angle_from_the_leaving_atom": 75}]}, "intermediate 3", "saddle 3", "the products' complex"], "barrier_at_25_C_kJ_per_mol": {"ωB97M-V": 74.0, "PBE0-D3(BJ)": 76.1, "r²SCAN-D4": 66.2, "LC-ωPBE-D3(BJ)": 78.4, "CCSD(T)": 85.6, "ωB97M-V in C-PCM": 79.5}}, "net_reaction": {"about": "That bond's reaction with the neutral reagent, between separate molecules in the continuum with no explicit water, each at 1 mol/L but for water, which is pure. Against eight measured equilibria, ωB97M-V's net reactions are 28 kJ/mol (109%) too favourable for the four in which HF replaces a borate's OH, and 6 (47%) off on average for the rest. Against the NBS tables (Wagman et al., J. Phys. Chem. Ref. Data 11, Suppl. 2, 1982), ωB97M-V in SMD hydrates a lone HF 14 kJ/mol (43%) too weakly, and a water 4 kJ/mol (16%) too strongly, which by itself makes the side with HF too high.", "smiles": "F + O[Si](N[SiH3])(N[SiH3])N[SiH3] >> N[SiH3] + O[Si](F)(N[SiH3])N[SiH3]", "free_energy_at_25_C_kJ_per_mol": {"ωB97M-V": -74.9, "PBE0-D3(BJ)": -68.6, "r²SCAN-D4": -79.8, "LC-ωPBE-D3(BJ)": -66.6, "CCSD(T)": -74.7, "ωB97M-V in C-PCM": -76.6}, "energy_without_thermal_terms_by_ωB97M-V_kJ_per_mol": -65.8}, "other_saddles_or_held_points": {"about": "These are the structures' own B3LYP-D4 energies, with no thermal terms, above the reactants' complex. None is on the paths above.", "list": [{"between": ["intermediate 3", "intermediate 1"], "is_a_saddle": true, "energy_kJ_per_mol": 42.1, "changing_bonds_ang": ["N–H 1.34", "F–H 1.24", "O–H 1.18", "O–H 1.12"]}, {"between": ["the reactants' complex", "intermediate 2"], "is_a_saddle": true, "energy_kJ_per_mol": 43.2, "changing_bonds_ang": ["Si–F 2.35"]}]}, "starts_in_the_search": 9477, "series": ["Si(OH)–NHSiH₃, with NHSiH₃ or OSiH₃ on the centre, in which what changes is the number of OSiH₃ groups on the centre", "Si(OH)–NHSiH₃, with OH or NHSiH₃ on the centre, in which what changes is the number of NHSiH₃ groups on the centre", "Si(NHSiH₃)₂(OH)–NHSiH₃ with each etchant"], "structures_ang": {"the separate cluster": ["O -1.642 1.956 1.097", "Si -0.668 0.777 0.466", "N 0.678 0.468 1.483", "Si 1.317 -1.089 1.892", "N -0.124 1.355 -1.051", "Si 1.510 1.366 -1.620", "N -1.495 -0.709 0.227", "Si -1.572 -1.609 -1.249", "H -2.091 1.777 1.937", "H 1.152 1.270 1.901", "H 2.598 -0.873 2.610", "H 1.571 -1.911 0.683", "H 0.411 -1.870 2.775", "H -0.816 1.770 -1.677", "H 2.138 0.027 -1.495", "H 1.485 1.760 -3.050", "H 2.373 2.328 -0.883", "H -2.014 -1.101 1.014", "H -2.256 -2.893 -0.956", "H -2.333 -0.905 -2.315", "H -0.219 -1.894 -1.790"], "the reactants' complex": ["O -1.461 0.911 -0.357", "Si -0.097 0.860 0.552", "N -0.540 1.774 1.937", "Si -2.105 2.365 2.375", "N 0.413 -0.687 1.083", "Si 0.083 -1.396 2.623", "N 1.244 1.481 -0.354", "Si 2.903 1.283 0.139", "F -1.649 -0.527 -2.544", "F -3.266 -0.020 -4.177", "O -1.339 -2.951 -1.330", "O 1.032 -0.298 -2.732", "O 1.452 -2.517 -1.181", "H -1.538 0.368 -1.182", "H 0.214 2.023 2.577", "H -2.002 2.939 3.740", "H -2.604 3.425 1.460", "H -3.118 1.279 2.384", "H 0.852 -1.310 0.399", "H -1.365 -1.392 2.958", "H 0.556 -2.803 2.582", "H 0.787 -0.697 3.730", "H 1.058 2.357 -0.850", "H 3.396 -0.074 -0.198", "H 3.089 1.482 1.600", "H 3.715 2.288 -0.590", "H -2.572 -0.237 -3.476", "H -0.363 -2.939 -1.236", "H -1.529 -2.099 -1.779", "H 1.163 0.364 -2.019", "H 0.052 -0.382 -2.791", "H 2.130 -3.114 -1.531", "H 1.408 -1.756 -1.813"], "saddle 1": ["O -0.613 1.568 1.704", "Si -0.414 0.671 0.308", "N -0.109 -1.041 0.494", "Si -1.361 -2.173 0.899", "N -2.133 0.599 -0.100", "Si -3.452 1.387 0.667", "N 0.187 1.457 -1.107", "Si -0.775 2.117 -2.373", "F 1.672 0.817 0.910", "F 4.240 -2.064 0.813", "O 2.670 -0.766 2.838", "O 1.134 -1.792 -1.979", "O 3.202 -0.522 -0.691", "H 0.232 1.773 2.129", "H 2.278 -0.142 2.183", "H -0.685 -3.443 1.278", "H -2.248 -2.454 -0.257", "H -2.218 -1.759 2.041", "H -2.391 0.039 -0.911", "H -4.684 1.076 -0.107", "H -3.305 2.867 0.711", "H -3.677 0.941 2.069", "H 1.191 1.600 -1.179", "H -1.579 1.096 -3.099", "H 0.159 2.731 -3.355", "H -1.721 3.174 -1.928", "H 0.800 -1.279 0.890", "H 3.263 -1.317 2.295", "H 2.638 0.053 -0.096", "H 0.568 -1.540 -1.207", "H 0.794 -1.264 -2.718", "H 3.791 -1.409 0.133", "H 2.545 -1.001 -1.258"], "intermediate 1": ["O -1.301 0.951 0.605", "Si 0.307 0.347 0.027", "N -0.060 -1.311 0.526", "Si 1.134 -2.546 0.746", "N -0.015 0.786 -1.631", "Si 0.991 0.481 -2.990", "N 1.130 1.426 1.120", "Si 2.826 1.673 1.244", "F 1.903 -0.241 -0.508", "F -1.787 3.299 0.552", "O -3.410 -0.262 -0.697", "O -1.751 -2.286 -1.555", "O -1.656 0.461 3.299", "H -2.074 0.511 0.175", "H -0.854 -1.394 1.161", "H 0.455 -3.684 1.426", "H 2.289 -2.160 1.599", "H 1.664 -3.055 -0.543", "H -0.909 1.230 -1.829", "H 1.278 -0.961 -3.220", "H 0.263 0.975 -4.194", "H 2.301 1.186 -2.958", "H 0.552 2.010 1.721", "H 3.037 2.749 2.255", "H 3.467 2.132 -0.018", "H 3.589 0.486 1.712", "H -1.566 2.288 0.568", "H -4.064 -0.646 -0.094", "H -2.919 -1.034 -1.070", "H -1.071 -1.962 -0.909", "H -1.379 -2.096 -2.429", "H -1.525 0.638 2.336", "H -0.843 0.011 3.572"], "saddle 2": ["O -1.358 -1.047 0.723", "Si 0.213 -0.536 0.081", "N 0.275 0.799 1.188", "Si 1.478 2.023 1.281", "N -0.482 -0.194 -1.572", "Si 0.441 -0.607 -3.023", "N 0.978 -2.075 0.349", "Si 2.653 -2.447 0.191", "F -2.523 3.008 -0.260", "F 1.758 0.033 -0.604", "O -1.499 -1.448 3.421", "O -0.832 2.298 -1.751", "O -3.370 0.838 1.047", "H -1.732 -1.838 0.310", "H -0.506 0.893 1.833", "H 1.596 2.843 0.042", "H 1.078 2.948 2.377", "H 2.839 1.520 1.602", "H -1.442 -0.543 -1.642", "H 1.193 -1.871 -2.875", "H 1.364 0.496 -3.369", "H -0.544 -0.765 -4.123", "H 0.411 -2.791 0.799", "H 2.833 -3.843 0.681", "H 3.162 -2.404 -1.204", "H 3.544 -1.581 1.009", "H -3.055 1.644 0.572", "H -0.003 2.742 -1.509", "H -2.088 -0.749 3.741", "H -1.621 2.646 -1.036", "H -0.660 1.130 -1.636", "H -2.656 0.174 0.912", "H -1.446 -1.297 2.444"], "intermediate 2": ["O -0.668 -0.144 -1.884", "Si 0.649 -0.475 -0.874", "N -0.725 -0.647 0.568", "Si -2.223 -1.560 0.165", "N 1.142 -2.122 -0.644", "Si 2.353 -2.957 -1.546", "N 1.415 0.835 -0.045", "Si 2.794 1.717 -0.583", "F 1.757 -0.323 -2.202", "F -1.746 1.802 1.419", "O -1.930 2.306 -1.176", "O -3.839 0.872 2.666", "O 0.476 2.142 2.730", "H -0.429 -0.068 -2.820", "H -0.275 -1.046 1.401", "H -2.774 -2.084 1.436", "H -1.889 -2.686 -0.727", "H -3.182 -0.630 -0.456", "H 0.746 -2.659 0.125", "H 2.446 -4.328 -0.973", "H 3.704 -2.343 -1.453", "H 2.028 -3.096 -2.989", "H 1.064 1.127 0.868", "H 2.575 2.455 -1.855", "H 3.102 2.723 0.470", "H 4.009 0.879 -0.768", "H -1.032 0.305 0.871", "H -1.520 1.482 -1.513", "H -1.893 2.187 -0.195", "H -3.032 1.222 2.202", "H -3.554 0.035 3.060", "H -0.390 2.078 2.245", "H 0.843 3.001 2.477"], "intermediate 3": ["O 1.217 1.361 0.685", "Si -0.338 1.128 0.057", "N -0.784 1.931 -1.415", "Si -1.572 3.461 -1.540", "N -1.407 0.037 0.867", "Si -2.582 0.456 2.057", "N 0.491 -0.370 -0.972", "Si 2.086 -0.044 -1.740", "F 1.008 -2.597 0.608", "F -0.952 2.465 0.978", "O -1.526 -3.189 0.592", "O 2.715 -3.747 -0.994", "O 2.052 -0.831 2.286", "H 1.294 2.149 1.244", "H -0.639 1.459 -2.305", "H -2.909 3.504 -0.892", "H -1.770 3.725 -2.991", "H -0.774 4.585 -0.985", "H -1.394 -0.953 0.625", "H -3.616 1.408 1.571", "H -3.278 -0.802 2.441", "H -1.998 1.039 3.295", "H -0.184 -0.699 -1.672", "H 3.143 -0.344 -0.758", "H 2.206 -0.947 -2.908", "H 2.138 1.358 -2.197", "H 1.821 -0.016 1.796", "H 1.679 -1.546 1.712", "H -0.550 -3.004 0.642", "H 3.539 -3.249 -0.894", "H 2.077 -3.309 -0.368", "H 0.627 -1.191 -0.338", "H -1.819 -3.230 1.514"], "saddle 3": ["O 1.066 1.489 0.900", "Si -0.423 1.433 0.214", "N -0.554 2.162 -1.335", "Si -1.308 3.675 -1.704", "N -1.496 0.206 0.744", "Si -2.834 0.411 1.819", "N 0.594 -0.483 -1.114", "Si 2.198 -0.162 -1.741", "F 0.924 -2.631 0.843", "F -1.167 2.690 1.037", "O -1.585 -2.958 0.236", "O 2.801 -3.734 -0.591", "O 1.884 -0.696 2.236", "H 1.371 0.683 1.396", "H -0.179 1.669 -2.139", "H -2.744 3.713 -1.324", "H -1.208 3.861 -3.174", "H -0.648 4.831 -1.042", "H -1.379 -0.749 0.405", "H -3.875 1.330 1.290", "H -3.451 -0.927 2.010", "H -2.430 0.931 3.152", "H -0.097 -0.717 -1.831", "H 3.156 -0.227 -0.616", "H 2.615 -1.137 -2.783", "H 2.221 1.187 -2.356", "H 1.478 -0.726 3.114", "H 1.500 -1.476 1.738", "H -0.633 -2.877 0.514", "H 3.577 -3.166 -0.483", "H 2.095 -3.308 -0.035", "H 0.617 -1.267 -0.445", "H -2.084 -3.028 1.062"], "the products' complex": ["O 2.178 1.397 1.867", "Si 0.847 0.632 1.146", "N 1.031 -1.000 0.579", "Si 1.776 -1.531 -0.879", "N -0.635 1.527 0.953", "Si -1.851 1.768 2.154", "N -2.284 -0.709 -0.616", "Si -2.085 -2.360 -0.106", "F 0.293 0.077 2.700", "F 1.435 1.213 -0.398", "O -1.531 -0.222 -3.257", "O 0.031 2.026 -2.631", "O 4.654 0.998 0.743", "H 2.212 1.268 2.825", "H 0.809 -1.728 1.255", "H 1.027 -1.162 -2.106", "H 3.168 -1.029 -1.054", "H 1.853 -3.016 -0.828", "H -0.698 2.128 0.133", "H -2.863 2.691 1.570", "H -1.354 2.393 3.409", "H -2.554 0.515 2.528", "H -1.660 -0.025 -0.170", "H -3.344 -3.069 -0.450", "H -0.967 -2.993 -0.843", "H -1.831 -2.524 1.350", "H -3.240 -0.355 -0.541", "H -1.821 -0.450 -2.328", "H -0.877 -0.902 -3.480", "H -0.517 1.246 -2.878", "H 0.529 1.732 -1.844", "H 3.760 1.141 1.138", "H 4.508 0.328 0.059"], "saddle 4": ["O 0.186 2.553 -1.016", "Si -0.057 1.048 -0.394", "N 0.658 1.219 1.167", "Si 1.164 2.649 1.984", "N -1.614 0.427 -0.110", "Si -2.410 0.301 1.422", "N 1.074 -0.179 -1.148", "Si 2.850 0.107 -0.944", "F -0.794 0.860 -2.635", "F 0.634 -2.460 0.006", "O -1.777 -2.957 -0.805", "O 1.055 -1.552 2.419", "O -1.933 -1.440 -3.190", "H -0.159 2.579 -1.926", "H 0.858 -1.145 -0.717", "H 1.508 2.277 3.380", "H 0.096 3.681 2.014", "H 2.362 3.282 1.368", "H -2.162 0.175 -0.930", "H -3.801 -0.141 1.150", "H -1.775 -0.689 2.328", "H -2.456 1.596 2.147", "H 0.800 -0.238 -2.140", "H 3.515 -0.662 -2.017", "H 3.232 -0.398 0.386", "H 3.113 1.550 -1.086", "H 0.874 -1.941 1.521", "H -0.849 -2.808 -0.470", "H -1.828 -3.904 -0.998", "H 0.804 0.347 1.692", "H 0.209 -1.614 2.887", "H -1.874 -1.956 -2.356", "H -1.502 -0.569 -2.988"]}, "run_times": ["search by a learned potential (OrbMol-v2) plus a model of solvation (33 atoms): 938 s on 32 vCPUs (AMD EPYC).", "convergence of saddles, with the descents to their ends, by B3LYP-D4 in C-PCM water, in PySCF, 7 runs (33 atoms): 479 to 1,223 s each on 16 vCPUs (AMD EPYC).", "relaxation of the lowest candidates by B3LYP-D4 in C-PCM water, in PySCF, 6 runs (33 atoms): 481 to 695 s each on 16 vCPUs (AMD EPYC, Intel Xeon).", "vibrations by B3LYP-D4 in C-PCM water, in PySCF, 9 runs (33 atoms): 752 to 1,215 s each on 32 vCPUs (AMD EPYC).", "def2-TZVPD single points in PySCF, in four functionals in SMD water, and in ωB97M-V also in C-PCM and a vacuum, 11 runs (33 atoms): 662 to 881 s each on 8 vCPUs (AMD EPYC, Intel Xeon).", "search by a learned potential (OrbMol-v2) plus a model of solvation, 4 runs (12 to 21 atoms): 138 to 337 s each on 16 vCPUs (AMD EPYC).", "relaxation of the lowest candidates by B3LYP-D4 in C-PCM water, in PySCF (21 atoms): 268 s on 8 vCPUs (AMD EPYC).", "vibrations by B3LYP-D4 in C-PCM water, in PySCF, 2 runs (16 to 21 atoms): 175 to 590 s each on 16 vCPUs (AMD EPYC).", "relaxation of the lowest candidates by B3LYP-D4 in C-PCM water, in PySCF, 7 runs (2 to 16 atoms): 12 to 262 s each on 4 vCPUs (AMD EPYC, Intel Xeon).", "vibrations by B3LYP-D4 in C-PCM water, in PySCF, 5 runs (2 to 12 atoms): 7 to 189 s each on 4 vCPUs (AMD EPYC, Intel Xeon).", "def2-TZVPD single points in PySCF, in four functionals in SMD water, and in ωB97M-V also in C-PCM and a vacuum, 6 runs (2 to 21 atoms): 11 to 274 s each on 4 vCPUs (AMD EPYC, Intel Xeon).", "search by a learned potential (OrbMol-v2) plus a model of solvation, 2 runs (2 to 7 atoms): 11 to 22 s each on 4 vCPUs (AMD EPYC)."]}